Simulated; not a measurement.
{"formula": "ZnIn2Se2S2", "space_group": "P1", "property": "point defect", "of": {"defect": "N on S's site", "site": ["S", "1a", 0.3499, 0.3689, 0.2528]}, "method": {"name": "r²SCAN+rVV10 supercell at one k-point, searched from several starting structures in PBEsol, corrected for its size, and set against HSE06's band edges", "program": "VASP 6.6.1, with our DFT code for the band edges and the permittivity, and pydefect 0.10.1 for the correction", "known_error": "Twenty-four acceptors' levels were 0.26 eV from measured ones on average, and mostly too deep; formation energies were 0.5 eV off for Schottky and Frenkel pairs, nearly all in halides, and a like calculation of neutral oxygen vacancies was 0.8 eV off."}, "notes": ["Charges from +3 to −1 were calculated, in a supercell of 49 atoms whose images lie 10.5 Å apart. There, at one mean-value k-point, away from Γ, VASP relaxed 21 defect structures with PBEsol, and then, with r²SCAN+rVV10, the best at each charge that the defect held. A relaxation stops, often at its first step in the second functional, once it is predicted to gain under 4 meV more in the first or 8 meV in the second, and that gain is counted. One that runs out of steps may have up to 50 meV left. The size correction (after Kumagai and Oba) uses a static permittivity of 9.3 to 10.2 by axis. Of two sites it is on the one that is lowest at a charge of −1, by 0.02 eV in PBEsol. Its other charges were started only there, and on another site its levels may differ.", "N₂ is taken as no richer than at 1000 K and 1 bar, and all else is at 0 K.", "Only the nearest neighbours are listed, so longer bonds may be left out.", "The remaining notes are on the crystal's structure and ground state.", "The gap in r²SCAN+rVV10 is typically 20 to 30% too narrow, by our tests."], "caution": "Some of these results are doubtful; see the notes after them.", "values": {"host_band_gap_eV": 2.18, "stable_charges": [0, -1], "transition_levels": [{"charges": "0/-1", "above_valence_band_eV": 1.04, "below_conduction_band_eV": 1.14}], "formation_energy_with_fermi_level_at_valence_band_top_eV": {"+3": 3.81, "+2": 3.52, "0": 2.98, "-1": 4.02}, "formation_energy_with_fermi_level_in_mid_gap_eV": 2.93, "growth_for_these_energies": {"favours_the_defect": "most", "chemical_potentials_from_elements_at_0_K_eV": {"N": -1.03, "S": -0.95}, "in_equilibrium_with": ["the phases into which the crystal would decompose, in its place", "N₂ gas at 1000 K and 1 bar", "solid ZnIn₂S₄ from the Materials Project", "solid ZnIn₂Se₄ from the Materials Project", "solid InSe from the Materials Project", "solid ZnS from the Materials Project"]}, "unpaired_electrons": {"0": 1, "-1": 0}, "capture_of_a_carrier": {"charge_before": 0, "captures": "electron", "zero_phonon_line_eV": 1.14, "relaxation_energy_eV": 0.47, "mean_phonon_energy_meV": 25, "huang_rhys_factor": 18.4, "classical_barrier_to_nonradiative_capture_eV": 0.24, "emission_peak_if_radiative_eV": 0.67, "emission_width_at_300_K_eV": 0.38}}, "structure": {"cell": {"a": 5.554, "b": 5.603, "c": 6.878, "alpha": 113.34, "beta": 113.83, "gamma": 89.97}, "sites": [["Zn", "1a", 0, 0, 0], ["In", "1a", 0.5019, 0.4864, 0.0034], ["In", "1a", 0.7421, 0.2404, 0.5018], ["Se", "1a", 0.1322, 0.6447, 0.7328], ["Se", "1a", 0.9236, 0.8591, 0.2698], ["S", "1a", 0.3499, 0.3689, 0.2528], ["S", "1a", 0.6189, 0.0925, 0.7507]], "relaxed_in": "r²SCAN+rVV10", "starting_structure": "a calculated one from the Open Quantum Materials Database"}, "ground_state": {"method": "r²SCAN+rVV10", "program": "our DFT code", "energy_above_hull_meV_per_atom": 18, "magnetic_order": "none"}, "notes_on_the_results": {"notes": ["Aligned by the mean electrostatic potential, HSE06's valence-band top lies 0.31 eV below r²SCAN+rVV10's, and its conduction-band bottom 0.20 eV above r²SCAN+rVV10's, whose gap is 1.67 eV with the supercell's settings. Unless it is said below, a deep level stays put while those edges move, so its depth changes by that edge's shift.", "No positive state was found to be stable in the gap (though the crossing (+2/0) lies only 0.27 eV inside the valence band).", "At a charge of −1, it has 1 Zn at 1.93 Å and 2 In at 2.08 Å, where S had 1 Zn at 2.34 Å and 2 In at 2.48 Å, and lies 0.3 Å off the site. At a charge of 0, with one unpaired electron and 80% of the atoms' spin on one N, it has 1 Zn at 1.97 Å and 2 In at 2.15 Å, where S had 1 Zn at 2.34 Å and 2 In at 2.48 Å, and lies 0.6 Å off the site.", "These energies put the crystal 18 meV per atom above its competing phases of other formulas, which is within the functional's error, so it is taken as level with them, which narrows the chemical potentials' range or fixes them.", "At a charge of 0 the defect can capture an electron from the conduction-band bottom, which frees 1.14 eV. The atoms then move, by 2.9 amu^½ Å in mass-weighted distance, and give 0.47 eV to phonons, so the emission peaks at 0.67 eV. Of that relaxation, 0.11 eV is the correction for the cell's size, mostly for the ions' polarisation beyond it. The motion and its forces are only those within the cell. By the forces that set off that motion, the phonons' mean energy is 25 meV, and so the Huang–Rhys factor is 18. That makes the band 0.26 eV wide at half its height in the cold, and 0.38 eV at 300 K. The two states' parabolas cross 0.24 eV up, which is the classical barrier to capture without light. Any error in HSE06's gap passes into these energies. Stiff modes rule the phonons' mean energy, so the Huang–Rhys factor is a lower bound. In our tests in GaN, this method's emission peaks were 0.15 to 0.9 eV too low.", "With the Fermi level at the valence-band top, the formation energy is 3.99 eV at a charge of +1. By these runs that charge is never stable, and in a larger cell the defect may not keep it."]}, "run_times": {"this_property": ["Our DFT code, r²SCAN single point (7 atoms, 4×4×4 k-mesh): 13 s on 4 vCPUs (AMD EPYC).", "Our DFT code, r²SCAN single point (7 atoms, 294 k-points): 16 s on 16 vCPUs (AMD EPYC).", "Our DFT code, r²SCAN single point with band energies (7 atoms, 4×4×4 k-mesh, bands at 202 k-points): 14 s on 16 vCPUs (AMD EPYC).", "Our DFT code, r²SCAN single point with band energies (7 atoms, 4×4×4 k-mesh, bands at 7 k-points): 12 s on 4 vCPUs (AMD EPYC).", "Our DFT code, HSE06 single point (7 atoms, 4×4×4 k-mesh): 50 s on 16 vCPUs (AMD EPYC).", "Our DFT code, r²SCAN single point with band energies (7 atoms, 150 k-points, bands at 4 k-points): 27 s on 4 vCPUs (Intel Xeon).", "Our DFT code, r²SCAN DFPT Γ-point phonons, permittivity and Born charges with their ground state (7 atoms, 96 k-points, 294-point k-mesh for the density and further k-points of its own for the field's response): 85 s on 16 vCPUs (AMD EPYC).", "pydefect, finite-size charge corrections, 24 runs: 2 to 3 s each on 4 vCPUs, summing to 53 s.", "Its runs, timed or not, include those on the perfect crystal, and any on an element, but not those behind its hull of competing phases."]}}